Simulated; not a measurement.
{"formula": "Ir3Se8", "space_group": "R-3", "property": "surface energy and work function", "of": {"face": "(1 0 -1 1)", "terminations": ["half a plane of Se, with Ir at 0.71 Å beneath it as cut", "half a plane of Se, with 2 Se at 1.57 Å and 2 Ir at 2.30 Å beneath it as cut"]}, "method": {"name": "r²SCAN on a slab", "program": "dft", "known_error": "In our r²SCAN tests, work functions were 0.2 eV too low on average and up to 0.7 (37 faces of 16 crystals), and five elements' mean surface energies within 21% of measurement; compounds' are untested."}, "notes": ["The surface stress is rough: in our test on one face of a metal, it went from 0.8 to 1.9 N/m with the mesh and the thickness.", "The cut leaves half of one plane on each side, and a face that ends in a whole plane can have very different values.", "The cut breaks 8.3 Ir–Se (2.49 to 2.51 Å) and 2.8 Se–Se (2.46 Å) bonds per nm², for the two new faces together.", "The slab's two sides differ, so its energy and stress are their means, and any pair of numbers is in the order of the terminations.", "The slab is bare and stoichiometric. A learned potential (PET-OMat) chose its cut and starting positions, from which r²SCAN relaxed it, with its middle held. A reconstruction may have been missed, and no other thickness was tried.", "The values leave out spin–orbit coupling."], "structure": {"cell": {"a": 8.519, "c": 10.394}, "sites": [["Ir", "9d", 0.5, 0, 0.5], ["Se", "6c", 0, 0, 0.1264], ["Se", "18f", 0.0101, 0.2571, 0.3733]], "relaxed_in": "r²SCAN", "starting_structure": "a calculated one from the Materials Project", "slab": {"atoms": 44, "thickness_A": 12.0, "surface_cell": {"a": 6.02, "b": 12.03, "gamma": 90.1}}}, "values": {"mean_surface_energy_J_per_m2": 0.79, "work_function_eV": [5.21, 5.2], "mean_tensile_surface_stress_averaged_over_directions_N_per_m": 1.2, "outer_atoms_move_out_from_slab_middle_A": [{"Se": 0.06}, {"Se": -0.02}]}, "ground_state": {"method": "r²SCAN", "program": "dft", "energy_above_hull_meV_per_atom": 0, "magnetic_order": "none"}, "notes_on_the_results": {"notes": ["Relaxing forms new Se–Se bonds of 2.38 Å in place of severed ones.", "Another cut of this face gives 0.77 J/m², as the mean of its two sides."]}, "run_times": {"this_property": ["The learned potential PET-OMat, first guess at the structure, which DFT may not use (11 atoms): 9 s on 4 vCPUs (Intel Xeon).", "The learned potential PET-OMat, screening and relaxations of candidate slabs, 4 runs (at most 112 atoms): from 49 s (1 face) to 5.8 min (12 faces) on 16 vCPUs (AMD EPYC), summing to 9.8 min.", "r²SCAN relaxation in a fixed cell, 5 runs (cell with vacuum): from 60 s (22 atoms, 36 k-points, 6 steps) to 6.5 min (66 atoms, 18 k-points, 13 steps) on 16 vCPUs, summing to 14 min.", "r²SCAN single point, 10 runs: from 23 s (11 atoms, 891 k-points) to 4.8 min (33 atoms, 63 k-points, cell with vacuum) on 16 vCPUs, summing to 18 min.", "Together these used 11 vCPU-hours.", "These runs were for 5 cuts of its faces together."]}}